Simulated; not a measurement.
{"material": "Ir on BP(110)", "family": "semiconductors under one contact", "design": {"semiconductor": "BP", "face": "(110)", "contact": "Ir"}, "name": "Ir on BP(110)", "semiconductor": "BP", "semiconductor_face": "(110)", "contact": "Ir", "contact_structure": "fcc", "contact_space_group": "Fm-3m", "spin": "none, so any magnetic order is left out", "terminating_element": null, "segregated_element": null, "method": "Periodic cells of alternating semiconductor and contact, each with two interfaces and its own orientation of the contact, which takes the strain. The learned potential PET-MAD chose each cell's endings and arrangement. Our DFT code then relaxed all but the semiconductor's middle in r²SCAN (PAW, 480 eV). A barrier joins r²SCAN's Fermi level to the bulk's HSE06 band edges through the electrostatic potential in that middle, with spin–orbit coupling in the valence edge. It and the interface energy are means of the cell's two interfaces. The interface energy is against the bulk semiconductor and the strained contact, whose strain energy is the learned potential's, at the chemical potentials given, which are in the middle of any range that is left free, and against the pure element for any added atoms. That with no reservoir has each cell at the potentials that favour it least, of those that the two crystals allow. A relaxation has settled once its forces are under 0.12 eV/Å and the next step promises under 0.03 eV, or once they are under 0.35 eV/Å and two steps have gained under 0.03 eV.", "check_against_measurements": {"summary": "The calculated electron barriers were compared with 84 published values, for cleanly laid metals and a few silicides on 16 semiconductors, and their difference between two semiconductors under one contact was 0.42 eV off (root mean square), or 0.38 eV without two partly finished cases. Diamond, SiC, GaN and ZnO were then set aside, as their barriers had been 0.6 to 1.2 eV off in separate checks of changing the contact, and on the other eleven it was 0.30 eV off, against 0.58 eV for predicting none, with barriers that were 0.16 eV too low on average, and nearly 0.4 eV on ZnS, ZnTe and CdTe. The difference between two contacts on one III–V crystal was worse than predicting none, and so was that between two nitrides or other such compounds on Si or Ge. On Ge, counting a later comparison, six of the seven contacts that were calculated under 0.35 eV measure 0.49 to 0.60. The ordered alloys, InAs, GaSb, AlSb, AlP, BP, BAs, BeTe, CdSe, the polar faces of CdS, compound contacts on any of these but Si and Ge, hole barriers, interface energies and the effect of changing the face are unchecked.", "properties": {"electron barrier": {"bar": "missed, with an error in a change of 0.42 eV, against a bar of 0.40 and 1.50 for predicting no change, once two partly finished cases are counted", "least_change_taken_as_resolved": "0.45 eV"}}, "failed": {"a barrier's change between two contacts on one III–V crystal": "an error in a change of 0.22 eV, against a bar of 0.40 and 0.17 for predicting no change", "a barrier's change between two nitrides or other such compounds on Si or Ge": "an error in a change of 0.36 eV, against a bar of 0.40 and 0.26 for predicting no change"}}, "notes": ["every interface is clean and at 0 K; the search lets the outer 3 to 4 Å of each crystal mix, which for a reactive metal can take up most or all of the contact, as that may be only 11 Å thick", "the search is short and can miss the lowest arrangement, and the barriers have no image lowering or band bending", "the k-mesh is shifted to leave out the zone's centre, so states at a band's very edge aren't sampled; a negative barrier means that the Fermi level lies in the band, and its size is rough", "VASP supplied the band edges' small steps from the k-mesh to the true extrema, and the spin–orbit shift"], "caution": "Some of these results are doubtful; see the notes after them.", "electron_barrier_eV": 1.31, "hole_barrier_eV": 0.64, "hse06_band_gap_eV": 1.95, "interface_energy_J_per_m2": 1.11, "interface_energy_with_no_reservoir_J_per_m2": 1.42, "values_are": "means over the cells", "cells_without_a_result": 0, "barrier_standard_error_eV": 0.19, "barrier_standard_error_is": "from these cells' scatter", "chemical_potentials_against_the_elements_eV": {"B": -0.48, "P": -0.48, "Ir": 0.0}, "cells": [{"contact_face": "(110)", "contact_strains_percent": [2.1, 2.1], "area_angstrom2": 43.6, "formula": "B38Ir41P45", "electron_barrier_eV": 1.5, "hole_barrier_eV": 0.45, "interface_energy_J_per_m2": 1.11, "rough_electron_barriers_at_the_semiconductors_upper_and_lower_faces_from_the_field_in_its_middle_eV": [1.62, 1.38], "k_mesh": [6, 4, 1], "largest_force_eV_per_angstrom": 0.071, "relaxation_settled": true, "thickest_mixed_layer_angstrom": 1.5, "contact_atoms": 41, "contact_atoms_over_3.6_angstrom_from_the_semiconductors": 22, "structure_from_the_learned_potential": {"lattice_angstrom": [[3.205, 4.532, 0.0], [-6.409, 4.532, 0.0], [1.76, -0.033, 37.238]], "species": ["Ir", "Ir", "Ir", "Ir", "Ir", "Ir", "Ir", "Ir", "Ir", "P", "P", "Ir", "Ir", "Ir", "B", "P", "P", "P", "P", "B", "P", "B", "P", "B", "B", "P", "P", "B", "B", "P", "B", "P", "B", "P", "B", "P", "B", "P", "B", "P", "B", "P", "B", "P", "B", "P", "B", "P", "B", "P", "B", "P", "B", "P", "B", "P", "B", "P", "B", "P", "B", "P", "B", "P", "B", "P", "B", "P", "B", "P", "B", "P", "B", "P", "B", "P", "B", "P", "B", "P", "P", "B", "P", "B", "P", "B", "B", "B", "P", "P", "P", "P", "B", "Ir", "Ir", "P", "P", "Ir", "Ir", "Ir", "Ir", "Ir", "Ir", "Ir", "Ir", "Ir", "Ir", "Ir", "Ir", "Ir", "Ir", "Ir", "Ir", "Ir", "Ir", "Ir", "Ir", "Ir", "Ir", "Ir", "Ir", "Ir", "Ir", "Ir"], "cartesian_positions_angstrom": [[-0.344, 4.255, -15.382], [-5.164, 4.27, -15.371], [-3.553, 6.547, -15.35], [-1.965, 1.99, -15.38], [-1.198, 6.445, -14.129], [0.357, 1.944, -14.098], [-2.724, 4.346, -14.105], [2.059, 4.296, -14.022], [-1.935, 2.035, -12.619], [-3.792, 3.272, -12.404], [1.176, 3.036, -12.265], [-2.943, 7.29, -12.052], [-4.922, 5.172, -11.93], [-0.187, 4.381, -11.036], [-3.243, 8.875, -10.614], [1.628, 5.643, -10.58], [-1.862, 5.93, -10.455], [-3.876, 5.296, -10.004], [0.032, 3.3, -9.024], [-1.611, 2.248, -8.936], [-3.185, 8.01, -8.797], [-4.67, 6.724, -8.772], [-3.268, 3.438, -8.775], [-1.631, 6.866, -8.763], [0.013, 4.48, -7.325], [-1.631, 1.146, -7.273], [-1.588, 5.645, -7.232], [-0.005, 0.056, -7.207], [-3.2, 4.526, -7.152], [-4.79, 5.681, -7.146], [-1.592, 6.787, -5.614], [-3.198, 3.388, -5.585], [1.604, 2.285, -5.583], [-3.202, 7.943, -5.617], [-1.609, 2.258, -5.629], [-0.002, 3.4, -5.65], [-3.205, 4.532, -4.006], [-1.602, 5.665, -4.006], [0.0, 0.0, -4.006], [-4.807, 5.665, -4.006], [0.0, 4.532, -4.006], [-1.602, 1.133, -4.006], [-1.602, 6.798, -2.403], [-3.205, 3.399, -2.403], [1.602, 2.266, -2.403], [-3.205, 7.931, -2.403], [-1.602, 2.266, -2.403], [0.0, 3.399, -2.403], [-3.205, 4.532, -0.801], [-1.602, 5.665, -0.801], [0.0, 0.0, -0.801], [-4.807, 5.665, -0.801], [0.0, 4.532, -0.801], [-1.602, 1.133, -0.801], [-1.602, 6.798, 0.801], [-3.205, 3.399, 0.801], [1.602, 2.266, 0.801], [-3.205, 7.931, 0.801], [-1.602, 2.266, 0.801], [0.0, 3.399, 0.801], [-3.205, 4.532, 2.403], [-1.602, 5.665, 2.403], [0.0, 0.0, 2.403], [-4.807, 5.665, 2.403], [0.0, 4.532, 2.403], [-1.602, 1.133, 2.403], [-1.602, 6.798, 4.006], [-3.205, 3.399, 4.006], [1.602, 2.266, 4.006], [-3.205, 7.931, 4.006], [-1.602, 2.266, 4.006], [0.0, 3.399, 4.006], [-3.21, 4.532, 5.621], [-1.605, 5.672, 5.644], [-0.002, -0.0, 5.601], [-4.806, 5.663, 5.614], [-0.001, 4.527, 5.607], [-1.607, 1.128, 5.59], [-1.615, 2.264, 7.162], [-0.009, 3.378, 7.205], [-3.214, 7.94, 7.213], [-4.801, 6.776, 7.23], [-3.2, 3.402, 7.246], [-1.606, 6.809, 7.278], [1.53, 5.716, 8.77], [-0.007, 4.549, 8.758], [-0.037, 0.071, 8.768], [-3.118, 4.489, 8.861], [-4.79, 5.629, 8.871], [-1.584, 5.676, 8.928], [-3.353, 7.989, 10.303], [-0.07, 3.486, 10.382], [1.505, 2.352, 10.389], [-2.179, 2.655, 10.512], [-1.672, 6.69, 11.067], [-3.605, 4.116, 11.577], [-1.459, 1.169, 12.082], [-4.132, 6.271, 12.32], [-6.039, 4.276, 12.35], [-0.952, 4.344, 12.366], [1.31, 4.234, 13.795], [-1.789, 6.488, 13.766], [-0.168, 2.034, 13.752], [-3.376, 4.179, 13.844], [-1.026, 4.244, 15.087], [-4.167, 6.483, 15.098], [-5.802, 4.221, 15.137], [-2.63, 1.976, 15.115], [-0.184, 1.964, 16.45], [-3.418, 4.221, 16.542], [1.415, 4.215, 16.478], [-1.805, 6.507, 16.496], [-5.812, 4.236, 17.838], [-2.607, 1.956, 17.795], [-4.202, 6.489, 17.821], [-1.004, 4.23, 17.81], [-1.814, 6.499, 19.186], [1.406, 4.222, 19.153], [-3.404, 4.23, 19.19], [-0.209, 1.971, 19.127], [-0.999, 4.223, 20.486], [-4.203, 6.502, 20.502], [-2.588, 1.968, 20.462], [-5.811, 4.24, 20.524]]}, "structure_relaxed_in_r2scan": {"lattice_angstrom": [[3.205, 4.532, 0.0], [-6.409, 4.532, 0.0], [1.797, -0.076, 37.129]], "species": ["Ir", "Ir", "Ir", "Ir", "Ir", "Ir", "Ir", "Ir", "Ir", "P", "P", "Ir", "Ir", "Ir", "B", "P", "P", "P", "P", "B", "P", "B", "P", "B", "B", "P", "P", "B", "B", "P", "B", "P", "B", "P", "B", "P", "B", "P", "B", "P", "B", "P", "B", "P", "B", "P", "B", "P", "B", "P", "B", "P", "B", "P", "B", "P", "B", "P", "B", "P", "B", "P", "B", "P", "B", "P", "B", "P", "B", "P", "B", "P", "B", "P", "B", "P", "B", "P", "B", "P", "P", "B", "P", "B", "P", "B", "B", "B", "P", "P", "P", "P", "B", "Ir", "Ir", "P", "P", "Ir", "Ir", "Ir", "Ir", "Ir", "Ir", "Ir", "Ir", "Ir", "Ir", "Ir", "Ir", "Ir", "Ir", "Ir", "Ir", "Ir", "Ir", "Ir", "Ir", "Ir", "Ir", "Ir", "Ir", "Ir", "Ir", "Ir"], "cartesian_positions_angstrom": [[-0.362, 4.225, -15.344], [-5.207, 4.246, -15.342], [-3.568, 6.552, -15.324], [-2.008, 2.003, -15.329], [-1.2, 6.396, -14.106], [0.305, 1.922, -14.071], [-2.756, 4.36, -14.054], [2.051, 4.294, -13.998], [-2.01, 2.036, -12.629], [-3.869, 3.279, -12.41], [1.16, 3.029, -12.251], [-2.944, 7.261, -12.024], [-4.959, 5.196, -11.909], [-0.217, 4.366, -11.037], [-3.257, 8.89, -10.589], [1.592, 5.642, -10.58], [-1.874, 5.911, -10.42], [-3.889, 5.282, -9.979], [0.021, 3.281, -9.009], [-1.628, 2.24, -8.928], [-3.187, 8.014, -8.788], [-4.676, 6.723, -8.772], [-3.281, 3.43, -8.757], [-1.64, 6.86, -8.751], [0.004, 4.474, -7.322], [-1.64, 1.135, -7.256], [-1.597, 5.639, -7.227], [-0.01, 0.053, -7.193], [-3.209, 4.52, -7.144], [-4.794, 5.683, -7.139], [-1.596, 6.784, -5.614], [-3.202, 3.385, -5.578], [1.598, 2.283, -5.58], [-3.205, 7.938, -5.608], [-1.616, 2.254, -5.625], [-0.01, 3.396, -5.645], [-3.205, 4.532, -4.006], [-1.602, 5.665, -4.006], [0.0, 0.0, -4.006], [-4.807, 5.665, -4.006], [0.0, 4.532, -4.006], [-1.602, 1.133, -4.006], [-1.602, 6.798, -2.403], [-3.205, 3.399, -2.403], [1.602, 2.266, -2.403], [-3.205, 7.931, -2.403], [-1.602, 2.266, -2.403], [0.0, 3.399, -2.403], [-3.205, 4.532, -0.801], [-1.602, 5.665, -0.801], [0.0, 0.0, -0.801], [-4.807, 5.665, -0.801], [0.0, 4.532, -0.801], [-1.602, 1.133, -0.801], [-1.602, 6.798, 0.801], [-3.205, 3.399, 0.801], [1.602, 2.266, 0.801], [-3.205, 7.931, 0.801], [-1.602, 2.266, 0.801], [0.0, 3.399, 0.801], [-3.205, 4.532, 2.403], [-1.602, 5.665, 2.403], [0.0, 0.0, 2.403], [-4.807, 5.665, 2.403], [0.0, 4.532, 2.403], [-1.602, 1.133, 2.403], [-1.602, 6.798, 4.006], [-3.205, 3.399, 4.006], [1.602, 2.266, 4.006], [-3.205, 7.931, 4.006], [-1.602, 2.266, 4.006], [0.0, 3.399, 4.006], [-3.206, 4.538, 5.618], [-1.599, 5.672, 5.636], [0.001, 0.001, 5.6], [-4.804, 5.664, 5.606], [0.002, 4.53, 5.601], [-1.604, 1.13, 5.589], [-1.608, 2.267, 7.163], [-0.006, 3.379, 7.186], [-3.206, 7.94, 7.205], [-4.8, 6.788, 7.21], [-3.195, 3.404, 7.237], [-1.599, 6.815, 7.262], [1.544, 5.69, 8.752], [-0.003, 4.541, 8.747], [-0.012, 0.072, 8.761], [-3.143, 4.558, 8.82], [-4.791, 5.66, 8.84], [-1.569, 5.686, 8.907], [-3.321, 7.971, 10.281], [-0.024, 3.467, 10.356], [1.543, 2.345, 10.38], [-2.091, 2.576, 10.55], [-1.632, 6.678, 11.06], [-3.54, 4.093, 11.452], [-1.379, 1.113, 12.079], [-4.065, 6.2, 12.268], [-5.981, 4.243, 12.36], [-0.96, 4.295, 12.364], [1.334, 4.156, 13.755], [-1.726, 6.443, 13.72], [-0.166, 2.002, 13.761], [-3.419, 4.102, 13.786], [-1.048, 4.227, 15.015], [-4.144, 6.424, 15.004], [-5.805, 4.178, 15.118], [-2.608, 1.924, 15.094], [-0.19, 1.934, 16.424], [-3.407, 4.193, 16.477], [1.413, 4.18, 16.441], [-1.813, 6.485, 16.445], [-5.806, 4.206, 17.764], [-2.585, 1.896, 17.761], [-4.211, 6.45, 17.742], [-1.001, 4.194, 17.743], [-1.804, 6.458, 19.128], [1.406, 4.176, 19.104], [-3.4, 4.184, 19.129], [-0.194, 1.931, 19.076], [-1.012, 4.19, 20.433], [-4.193, 6.473, 20.424], [-2.575, 1.938, 20.417], [-5.815, 4.188, 20.449]]}}, {"contact_face": "(100)", "contact_strains_percent": [2.1, -3.8], "area_angstrom2": 43.6, "formula": "B45Ir42P45", "electron_barrier_eV": 1.11, "hole_barrier_eV": 0.84, "interface_energy_J_per_m2": 1.1, "k_mesh": [6, 4, 1], "largest_force_eV_per_angstrom": 0.095, "relaxation_settled": true, "thickest_mixed_layer_angstrom": 0.0, "contact_atoms": 42, "contact_atoms_over_3.6_angstrom_from_the_semiconductors": 26, "structure_from_the_learned_potential": {"lattice_angstrom": [[3.205, 4.532, 0.0], [-6.409, 4.532, 0.0], [-3.22, -0.003, 37.597]], "species": ["Ir", "Ir", "Ir", "Ir", "Ir", "Ir", "Ir", "Ir", "Ir", "Ir", "Ir", "Ir", "B", "P", "B", "B", "P", "P", "P", "B", "P", "B", "P", "B", "B", "P", "B", "B", "P", "P", "B", "P", "B", "P", "B", "P", "B", "P", "B", "P", "B", "P", "B", "P", "B", "P", "B", "P", "B", "P", "B", "P", "B", "P", "B", "P", "B", "P", "B", "P", "B", "P", "B", "P", "B", "P", "B", "P", "B", "P", "B", "P", "B", "P", "B", "P", "B", "P", "P", "B", "B", "P", "B", "P", "P", "P", "B", "B", "P", "B", "B", "P", "B", "P", "B", "P", "P", "P", "B", "B", "P", "B", "Ir", "Ir", "Ir", "Ir", "Ir", "Ir", "Ir", "Ir", "Ir", "Ir", "Ir", "Ir", "Ir", "Ir", "Ir", "Ir", "Ir", "Ir", "Ir", "Ir", "Ir", "Ir", "Ir", "Ir", "Ir", "Ir", "Ir", "Ir", "Ir", "Ir"], "cartesian_positions_angstrom": [[-5.278, 5.504, -14.162], [0.574, 4.749, -14.152], [-3.159, 3.999, -14.134], [-1.556, 6.243, -14.122], [-3.709, 7.742, -14.128], [-1.007, 2.51, -14.125], [-0.733, 0.582, -12.286], [0.843, 2.891, -12.155], [-2.874, 2.158, -12.117], [-5.051, 3.591, -12.106], [-3.473, 5.77, -12.035], [-1.257, 4.384, -11.996], [-3.073, 3.927, -10.899], [-1.63, 6.289, -10.754], [0.163, 4.087, -10.462], [-6.118, 4.504, -10.46], [-5.01, 6.057, -10.424], [1.344, 5.613, -10.375], [-3.17, 3.423, -8.912], [-1.587, 6.836, -8.857], [-3.186, 7.998, -8.811], [-1.626, 2.195, -8.765], [-0.045, 3.322, -8.731], [1.635, 2.333, -8.719], [-3.189, 4.547, -7.264], [-1.597, 5.678, -7.264], [-0.025, 4.523, -7.194], [0.018, 0.031, -7.195], [-4.778, 5.675, -7.196], [1.583, 5.633, -7.178], [-1.598, 6.799, -5.631], [-3.198, 3.404, -5.637], [1.613, 2.273, -5.6], [-3.194, 7.936, -5.608], [-1.61, 2.258, -5.6], [-0.01, 3.391, -5.599], [-3.205, 4.532, -4.006], [-1.602, 5.665, -4.006], [0.0, 0.0, -4.006], [-4.807, 5.665, -4.006], [0.0, 4.532, -4.006], [-1.602, 1.133, -4.006], [-1.602, 6.798, -2.403], [-3.205, 3.399, -2.403], [1.602, 2.266, -2.403], [-3.205, 7.931, -2.403], [-1.602, 2.266, -2.403], [0.0, 3.399, -2.403], [-3.205, 4.532, -0.801], [-1.602, 5.665, -0.801], [0.0, 0.0, -0.801], [-4.807, 5.665, -0.801], [0.0, 4.532, -0.801], [-1.602, 1.133, -0.801], [-1.602, 6.798, 0.801], [-3.205, 3.399, 0.801], [1.602, 2.266, 0.801], [-3.205, 7.931, 0.801], [-1.602, 2.266, 0.801], [0.0, 3.399, 0.801], [-3.205, 4.532, 2.403], [-1.602, 5.665, 2.403], [0.0, 0.0, 2.403], [-4.807, 5.665, 2.403], [0.0, 4.532, 2.403], [-1.602, 1.133, 2.403], [-1.602, 6.798, 4.006], [-3.205, 3.399, 4.006], [1.602, 2.266, 4.006], [-3.205, 7.931, 4.006], [-1.602, 2.266, 4.006], [0.0, 3.399, 4.006], [-3.211, 4.527, 5.606], [-1.61, 5.659, 5.602], [-0.001, -0.002, 5.626], [-4.807, 5.666, 5.625], [0.001, 4.534, 5.608], [-1.601, 1.133, 5.604], [-3.221, 3.382, 7.199], [-1.597, 2.269, 7.201], [-1.619, 6.784, 7.201], [0.003, 3.403, 7.212], [1.599, 2.267, 7.244], [-3.206, 7.93, 7.247], [-1.634, 5.624, 8.779], [-1.584, 1.136, 8.798], [-3.243, 4.514, 8.795], [0.008, 4.556, 8.8], [-4.814, 5.669, 8.869], [0.004, 0.005, 8.872], [-1.584, 2.327, 10.32], [-3.265, 3.312, 10.333], [-1.642, 6.717, 10.367], [0.005, 3.458, 10.416], [1.601, 2.292, 10.462], [-3.186, 7.943, 10.517], [-1.88, 5.601, 11.979], [-1.822, 1.518, 12.025], [0.272, 4.498, 12.065], [-3.064, 4.075, 12.065], [-4.849, 6.282, 12.359], [-3.092, 8.451, 12.503], [-4.48, 4.373, 13.601], [-0.284, 1.234, 13.636], [1.344, 3.585, 13.71], [-2.892, 6.68, 13.721], [-2.379, 2.881, 13.76], [-0.75, 5.104, 13.893], [-1.023, 7.036, 15.732], [-0.521, 3.202, 15.735], [-4.777, 6.238, 15.731], [-3.175, 8.525, 15.742], [-2.647, 4.741, 15.758], [1.114, 5.496, 15.769], [1.36, 3.592, 17.648], [-2.893, 6.649, 17.653], [-0.772, 5.118, 17.665], [-0.229, 1.344, 17.665], [-4.506, 4.371, 17.654], [-2.37, 2.855, 17.672], [-4.766, 6.261, 19.602], [-2.645, 4.741, 19.601], [-0.49, 3.242, 19.601], [-3.173, 8.519, 19.602], [-1.043, 7.002, 19.602], [1.105, 5.499, 19.602], [-4.506, 4.373, 21.549], [-2.369, 2.858, 21.531], [-0.228, 1.346, 21.538], [-2.892, 6.651, 21.549], [-0.771, 5.12, 21.538], [1.361, 3.594, 21.556]]}, "structure_relaxed_in_r2scan": {"lattice_angstrom": [[3.205, 4.532, 0.0], [-6.409, 4.532, 0.0], [-3.209, -0.008, 37.486]], "species": ["Ir", "Ir", "Ir", "Ir", "Ir", "Ir", "Ir", "Ir", "Ir", "Ir", "Ir", "Ir", "B", "P", "B", "B", "P", "P", "P", "B", "P", "B", "P", "B", "B", "P", "B", "B", "P", "P", "B", "P", "B", "P", "B", "P", "B", "P", "B", "P", "B", "P", "B", "P", "B", "P", "B", "P", "B", "P", "B", "P", "B", "P", "B", "P", "B", "P", "B", "P", "B", "P", "B", "P", "B", "P", "B", "P", "B", "P", "B", "P", "B", "P", "B", "P", "B", "P", "P", "B", "B", "P", "B", "P", "P", "P", "B", "B", "P", "B", "B", "P", "B", "P", "B", "P", "P", "P", "B", "B", "P", "B", "Ir", "Ir", "Ir", "Ir", "Ir", "Ir", "Ir", "Ir", "Ir", "Ir", "Ir", "Ir", "Ir", "Ir", "Ir", "Ir", "Ir", "Ir", "Ir", "Ir", "Ir", "Ir", "Ir", "Ir", "Ir", "Ir", "Ir", "Ir", "Ir", "Ir"], "cartesian_positions_angstrom": [[-5.29, 5.525, -14.115], [0.553, 4.734, -14.119], [-3.171, 4.016, -14.116], [-1.58, 6.245, -14.101], [-3.742, 7.739, -14.107], [-1.017, 2.542, -14.102], [-0.75, 0.589, -12.264], [0.826, 2.899, -12.107], [-2.902, 2.188, -12.099], [-5.077, 3.59, -12.108], [-3.486, 5.779, -11.991], [-1.281, 4.368, -11.934], [-3.091, 3.944, -10.869], [-1.639, 6.288, -10.753], [0.168, 4.113, -10.431], [-6.109, 4.487, -10.457], [-5.034, 6.036, -10.387], [1.312, 5.638, -10.364], [-3.182, 3.416, -8.9], [-1.594, 6.835, -8.848], [-3.189, 8.0, -8.805], [-1.624, 2.205, -8.761], [-0.041, 3.328, -8.718], [1.636, 2.335, -8.701], [-3.192, 4.542, -7.254], [-1.6, 5.671, -7.254], [-0.026, 4.521, -7.184], [0.016, 0.028, -7.197], [-4.779, 5.674, -7.186], [1.584, 5.636, -7.18], [-1.602, 6.799, -5.629], [-3.2, 3.402, -5.632], [1.612, 2.271, -5.595], [-3.196, 7.938, -5.608], [-1.61, 2.258, -5.599], [-0.008, 3.391, -5.594], [-3.205, 4.532, -4.006], [-1.602, 5.665, -4.006], [0.0, 0.0, -4.006], [-4.807, 5.665, -4.006], [0.0, 4.532, -4.006], [-1.602, 1.133, -4.006], [-1.602, 6.798, -2.403], [-3.205, 3.399, -2.403], [1.602, 2.266, -2.403], [-3.205, 7.931, -2.403], [-1.602, 2.266, -2.403], [0.0, 3.399, -2.403], [-3.205, 4.532, -0.801], [-1.602, 5.665, -0.801], [0.0, 0.0, -0.801], [-4.807, 5.665, -0.801], [0.0, 4.532, -0.801], [-1.602, 1.133, -0.801], [-1.602, 6.798, 0.801], [-3.205, 3.399, 0.801], [1.602, 2.266, 0.801], [-3.205, 7.931, 0.801], [-1.602, 2.266, 0.801], [0.0, 3.399, 0.801], [-3.205, 4.532, 2.403], [-1.602, 5.665, 2.403], [0.0, 0.0, 2.403], [-4.807, 5.665, 2.403], [0.0, 4.532, 2.403], [-1.602, 1.133, 2.403], [-1.602, 6.798, 4.006], [-3.205, 3.399, 4.006], [1.602, 2.266, 4.006], [-3.205, 7.931, 4.006], [-1.602, 2.266, 4.006], [0.0, 3.399, 4.006], [-3.209, 4.525, 5.604], [-1.606, 5.66, 5.603], [0.0, -0.003, 5.624], [-4.806, 5.668, 5.624], [0.003, 4.533, 5.608], [-1.598, 1.136, 5.605], [-3.216, 3.387, 7.199], [-1.594, 2.27, 7.199], [-1.613, 6.783, 7.204], [0.007, 3.407, 7.215], [1.601, 2.267, 7.244], [-3.201, 7.929, 7.244], [-1.622, 5.631, 8.789], [-1.576, 1.139, 8.793], [-3.233, 4.516, 8.791], [0.015, 4.557, 8.806], [-4.807, 5.667, 8.866], [0.01, 0.005, 8.866], [-1.57, 2.33, 10.31], [-3.248, 3.323, 10.327], [-1.627, 6.732, 10.372], [0.012, 3.466, 10.416], [1.607, 2.298, 10.461], [-3.186, 7.943, 10.513], [-1.896, 5.632, 11.977], [-1.832, 1.499, 11.999], [0.296, 4.484, 12.07], [-3.04, 4.107, 12.042], [-4.848, 6.283, 12.366], [-3.094, 8.47, 12.482], [-4.49, 4.362, 13.546], [-0.286, 1.241, 13.605], [1.327, 3.585, 13.722], [-2.906, 6.714, 13.713], [-2.383, 2.893, 13.72], [-0.754, 5.115, 13.878], [-1.022, 7.067, 15.716], [-0.542, 3.2, 15.722], [-4.788, 6.238, 15.716], [-3.176, 8.541, 15.731], [-2.656, 4.727, 15.734], [1.115, 5.519, 15.73], [1.353, 3.604, 17.573], [-2.908, 6.648, 17.584], [-0.782, 5.123, 17.586], [-0.235, 1.351, 17.627], [-4.516, 4.378, 17.612], [-2.376, 2.859, 17.623], [-4.766, 6.274, 19.551], [-2.642, 4.757, 19.551], [-0.483, 3.269, 19.551], [-3.192, 8.518, 19.551], [-1.062, 6.983, 19.551], [1.078, 5.486, 19.551], [-4.516, 4.378, 21.489], [-2.376, 2.858, 21.478], [-0.235, 1.351, 21.475], [-2.908, 6.648, 21.518], [-0.782, 5.122, 21.516], [1.353, 3.603, 21.528]]}}], "notes_on_the_results": {"notes": ["in cell 1 the two interfaces together are rich in the semiconductor's anions, as the search could choose among a face's endings and add atoms; a real contact with fewer to draw on could have another barrier", "at hole barriers under 0.37 eV the Fermi level is inside r²SCAN's own valence band, whose holes may hold the barrier up", "in 1 of its 2 cells the two crystals have mixed, so the interface isn't abrupt: the barrier there is that of the mixed layer found, and not of the contact's own crystal and face, and the interface energy includes the heat of that reaction, as far as this thin cell and short search let it go", "the search could add or remove atoms at the chemical potentials given, as if from a reservoir, and the interface energy includes what that gained; had the two crystals been their only source, with pure elements left over, the same cells would give 1.42 J/m², or less if those elements reacted in turn"]}, "run_times": ["structure search with the learned potential PET-MAD, 6 runs (124 to 209 atoms): 618 to 1,190 s each on 16 vCPUs (AMD EPYC, Intel Xeon).", "r²SCAN relaxation in our DFT code, 2 runs (124 to 132 atoms): 79 to 125 s each on 16 vCPUs (AMD EPYC).", "r²SCAN single point in our DFT code (124 atoms): 745 s on 16 vCPUs (Intel Xeon).", "r²SCAN single point in our DFT code (132 atoms): 125 s on 16 vCPUs (AMD EPYC)."]}